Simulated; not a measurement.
{"property": "adsorption energy", "adsorbate": "EtSH", "adsorbate_name": "ethanethiol", "adsorbate_formula": "C2H6S", "surface": "bare Pd(111)", "series": ["Adsorption of ethyl compounds, EtX, on bare Pd(111), changing the head group X", "Adsorption of EtSH on the close-packed faces of bare metals, changing the metal"], "definition": "The energy of the slab with one adsorbate, less those of the relaxed clean slab and the free adsorbate, so that a negative one means binding. It has no zero-point, thermal or spin–orbit term.", "method": "Plane-wave PAW DFT, with a dipole correction and Gaussian smearing of 0.2 eV, extrapolated to none. r²SCAN+rVV10 relaxed the slabs at a cutoff of 570 eV with a shifted 2×2 mesh, and their energies are single points with a shifted 3×3 mesh. rev-vdW-DF2 and vdW-DF2 each relaxed the lowest structure and its references again, with no search of its own (so a looser form may be lower in it) and with the slab scaled to its own lattice, at 510 eV (570 for vdW-DF2). The free adsorbate is in a box, at Γ with 0.01 eV of smearing, relaxed from a conformer that the learned potential OrbMol chose. The DFT code's cutoffs are the middle of a smooth edge, and its single points have its search for lower electronic states. The slab's runs have no spin, though r²SCAN+rVV10 would lower the clean one's free energy at this smearing by 0.43 eV by making it magnetic, which is probably an artefact.", "slab": "The slab was cut from the bulk crystal, with 4 atomic layers. The lowest 2 are held at the bulk's places. Its cell has 64 Pd, and one adsorbate on one side, which is 0.95 per nm².", "search": "The learned potential PET-MAD with D3 and another learned potential proposed poses from 240 starts and 48 further moves. DFT took a few steps in 10 trials, and went on to relax 4. The search was for the whole molecule, and didn't look for its reactions, whose products may lie much lower. Starts were put in contact, so a barrier may lie between the gas and a structure here.", "known_errors": "Against 16 measured energies of NH₃ and small organic molecules on Cu, Ag, Au and Pt, r²SCAN+rVV10 failed our check. It missed them by 0.22 eV on average (31% of their mean), always binding too strongly, and changes between like cases by 0.22 eV (42%). The other methods' errors in the energies were 11% in rev-vdW-DF2, 34% in vdW-DF2 and 55% in RPBE (4 cases). Against the RPA on its own structures, on Cu, Ru, Mo and TiN, r²SCAN+rVV10 bound molecules more strongly by 0.42 eV on average (44%, in 38 cases), and atoms and radicals by 0.45 eV (12%, in 17). rev-vdW-DF2 did so by 21% and 13%. In 70 random cases, two searches that were at least as thorough as this one differed by over 0.05 eV in five (by up to 1.2 eV, or about 50%), and in a sixth only one of them found a minimum with the molecule whole. So a lower structure is missed in a few per cent or more. In 25 cases, 1.3 to 2 times the area moved the energy by 0.02 eV on average (1%), and 0.19 at most. On ten metallic faces two more held layers moved CO's and O's energies by 0.06 eV on average (2%), and by 0.13 at most.", "adsorption_energy_eV": {"r²SCAN+rVV10": -1.57, "rev-vdW-DF2": -1.32, "vdW-DF2": -0.92}, "agreement": "The 3 functionals agree on the sign. They span 0.65 eV, or 41% of r²SCAN+rVV10's value.", "log10_of_the_desorption_rate_per_s": {"about": "Only an estimate, which takes the binding energy for the barrier. Its prefactor of 1e16 per second is assumed, and could be off by two or three powers of ten. Each 0.1 eV of error in the energy is about another, and r²SCAN+rVV10 mostly binds too strongly, so the true rate is probably higher, and may lie outside the range. A reaction may come first.", "150 °C": {"r²SCAN+rVV10": -3, "range_over_the_functionals": [-3, 5]}, "300 °C": {"r²SCAN+rVV10": 2, "range_over_the_functionals": [2, 8]}}, "in_r²SCAN+rVV10": {"geometry": {"about": "A bond here is a distance within 0.4 Å of the sum of two covalent radii, or 0.3 Å with H.", "binding": "Its S is bonded to 2 Pd of the surface.", "bonds_to_the_surface": {"adsorbate S (which had bonds to 1 C and 1 H) to surface Pd": {"ang": [2.27, 2.31], "bond_index_ICOBI": [0.37, 0.29]}}, "height_of_its_lowest_S_over_the_outermost_Pd_ang": 1.83, "its_most_changed_bonds_free_and_adsorbed_ang": {"S–C": [[1.822, 1.839]], "S–H": [[1.343, 1.356]]}, "angles_free_and_adsorbed_deg": {"at its bonded S": [[96.6], [97.4]]}, "largest_move_in_the_slab_but_for_H_ang": {"Pd": 0.11}, "shortest_distance_to_its_periodic_images_ang": 7.41}, "parts_of_the_energy_eV": {"straining_the_slab": 0.1, "straining_the_adsorbate": 0.03, "joining_the_two_in_those_shapes": -1.7}, "rVV10's_term_within_the_whole_eV": -0.42, "bader_charges_e": {"net_on_the_adsorbate's_atoms": 0.18, "at_its_closest_bonds_before_and_after": {"adsorbate S (which had bonds to 1 C and 1 H)": [0.0, 0.05], "surface Pd": [-0.03, 0.03]}}, "dipole_of_the_free_adsorbate_debye": 1.72, "work_function_clean_and_covered_eV": [5.33, 4.21], "d_band_centre_of_the_clean_site_from_the_fermi_level_eV": {"Pd": -1.82}, "other_relaxed_structures": [{"binding": "Its S is bonded to 1 Pd of the surface.", "closest_bonds": ["adsorbate S (which had bonds to 1 C and 1 H) to surface Pd, 2.28 Å"], "energy_from_the_same_zero_eV": -1.54}], "structure": {"about": "In Å, from the slab's nearest atom, with z along the outward normal.", "cell_ang": [[11.004, 0.0, 0.0], [-5.502, 9.529, 0.0], [0.0, 0.0, 28.0]], "adsorbate": ["C -1.62 0.50 3.35", "C -0.77 1.70 3.01", "S 0.54 1.30 1.78", "H -2.39 0.79 4.07", "H -2.12 0.12 2.45", "H -1.03 -0.31 3.79", "H -1.34 2.49 2.52", "H -0.24 2.12 3.87", "H 1.35 0.58 2.61"], "nearest_atoms_of_the_slab": ["Pd 0.00 0.00 0.00", "Pd 1.44 2.50 0.03", "Pd -2.77 0.06 -0.05", "Pd -1.40 2.48 -0.09", "Pd 2.80 0.05 -0.07", "Pd -1.38 -2.34 -0.04", "Pd -2.74 4.83 -0.05", "Pd 0.00 4.86 -0.05", "Pd -4.11 2.46 -0.05", "Pd 1.40 -2.35 -0.04"]}}, "as_the_other_functionals_relaxed_it": {"rev-vdW-DF2": {"lattice_longer_by_percent": 0.6, "bond_from_its_S_to_Pd_ang": 2.29}, "vdW-DF2": {"lattice_longer_by_percent": 5.1, "binding": "Its S is bonded to 1 Pd of the surface.", "bond_from_its_S_to_Pd_ang": 2.42}}, "orbital_levels_from_the_vacuum_eV": {"about": "An empty level within 1.2 eV of the vacuum is left out.", "r²SCAN+rVV10": {"free_adsorbate": {"highest_filled": -5.78}}}, "runs_below": "They are those on the slab with its adsorbate, and any that ran out of memory. The references' had like inputs, and are left out with their warnings. The first steps were stopped after six on purpose, which the DFT code can call a failure.", "run_times": ["relaxations with a learned potential, and not DFT (73 atoms): 13 s on one shared H100.", "search for poses with the learned potential PET-MAD-S 1.6.0 and D3 (73 atoms): 1,060 s on 16 vCPUs (AMD EPYC).", "r²SCAN+rVV10 first steps from several poses in the DFT code, 3 runs (73 atoms): 516 to 1,245 s each on 8 vCPUs (AMD EPYC).", "r²SCAN+rVV10 relaxation, 2 runs (73 atoms): 112 to 915 s each on 8 vCPUs (AMD EPYC).", "r²SCAN+rVV10 single point, 4 runs (73 atoms): 363 to 789 s each on 8 vCPUs (AMD EPYC).", "rev-vdW-DF2 relaxation (73 atoms): 266 s on 8 vCPUs (AMD EPYC).", "rev-vdW-DF2 single point (73 atoms): 121 s on 8 vCPUs (AMD EPYC).", "vdW-DF2 relaxation (73 atoms): 925 s on 8 vCPUs (AMD EPYC).", "vdW-DF2 single point (73 atoms): 104 s on 16 vCPUs (AMD EPYC)."]}